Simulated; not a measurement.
{"material": "amorphous Ga₈Te₇₁Se₂₁", "family": "selector and phase-change alloys", "design": {"base": "Te", "second": "Ga", "second_percent": 8, "third": "Se", "third_percent": 21, "fourth": null, "fourth_percent": 0}, "nominal_atomic_percent": {"Ga": 8.0, "Se": 21.0, "Te": 71.0}, "method": "One cell of this glass, which learned potentials quenched from the melt and DFT then relaxed. One cell's values scatter about the glass's. The melts were cooled under a load, which was chosen to bring six trial glasses near their measured densities. So fast a quench leaves more disorder than a real glass has, and the composition may really crystallise or unmix. VASP then calculated the cells in r²SCAN+rVV10 at one k-point, without spin. A cell counts as relaxed if no force is over 0.15 eV/Å. A learned potential proposes how the ions follow a strain or a field, and directions in which it slides are pinned. That can leave one cell's modulus a fifth too high. The moduli are Voigt's averages, an upper bound. Neighbours are counted within 0.4 Å of the sum of their covalent radii but not across four-membered rings, and their means are over the atoms. The mean bond length averages each kind of bond's median. The formation energy is from the elements' crystals and molecules, whose runs had their own cutoff and k-meshes, with no correction. The electrons' responses are plain r²SCAN's. The spectrum is of independent electrons on a finer mesh, with the empty bands raised by HSE06's shift. Tauc's line is fitted where α is 100,000 to 400,000 per cm. The index is at 1550 nm, from that spectrum alone. The index leaves out the defects' absorption, below the Tauc gap or under 0.25 eV in r²SCAN. A nearly gapless cell's index can be a fifth from the others'.", "check_against_measurements": {"summary": "Against measurements on chalcogenide films and glasses, this method's mean error, and its root-mean-square error in a change, were: density 3% low and 4% (32 cases, and 1 with no value); Young's modulus 14% low and 20% (32 cases); index 7% high and 11% (18 cases); dielectric constant κ 4% high and 24% (8 cases, and 2 with no value); Tauc gap 22% low and 29% (27 cases). Over amorphous materials of all sorts, they were 1% high and 2% for 50 bond lengths, and 1% high and 13% for 53 coordination numbers. Between like materials the Tauc gap did no better than predicting no change. There were too few cases to judge dielectric constant κ. No formation energy or thermal conductivity was compared.", "properties": {"density": {"bar": "met", "least_change_taken_as_resolved": "10%"}, "Young's modulus": {"bar": "missed, with an error in a change of 20%, against a bar of 13% and 44% for predicting no change", "least_change_taken_as_resolved": "22%"}, "refractive index": {"bar": "missed, with an error in a change of 11%, against a bar of 3.5% and 22% for predicting no change", "least_change_taken_as_resolved": "13%"}, "mean bond length": {"bar": "missed, with an error in a change of 2.7% among films, against a bar of 2% and 22% for predicting no change", "least_change_taken_as_resolved": "4%"}, "mean coordination number": {"bar": "missed, with an error in a change of 13% (15% among films), against a bar of 10% and 69% for predicting no change", "least_change_taken_as_resolved": "17%"}}, "failed": {"Tauc gap, between like materials": "an error in a change of 29%, against a bar of 9% and 24% for predicting no change"}}, "atoms_in_the_cell": {"Ga": 8, "Se": 21, "Te": 71}, "density_g_per_cm3": 5.468, "youngs_modulus_gpa": 18.17, "mean_coordination": 2.36, "mean_bond_length_angstrom": 2.698, "formation_energy_ev_per_atom": -0.001, "bulk_modulus_gpa": 16.704, "shear_modulus_gpa": 6.889, "failures": [], "structure_from_the_learned_potential": {"cubic_cell_side_angstrom": 14.985, "positions_angstrom": {"Ga": [[8.747, 13.394, 2.016], [2.237, 1.583, 2.342], [10.728, 14.403, 4.492], [10.627, 1.707, 1.804], [13.245, 2.618, 9.029], [1.54, 3.953, 9.446], [0.916, 0.313, 8.673], [13.99, 1.368, 1.048]], "Se": [[2.661, 9.278, 2.431], [5.566, 7.597, 11.923], [0.434, 2.612, 14.523], [10.814, 3.773, 0.428], [3.13, 1.237, 0.106], [2.638, 1.853, 9.322], [5.916, 7.744, 0.827], [11.673, 1.537, 3.965], [4.207, 1.173, 3.658], [1.923, 13.128, 8.93], [0.306, 0.14, 2.581], [8.354, 0.869, 1.883], [14.379, 4.247, 10.44], [11.976, 0.45, 0.232], [7.015, 12.896, 3.638], [7.579, 4.918, 9.49], [8.484, 12.547, 14.75], [13.738, 0.347, 9.647], [4.861, 14.945, 7.027], [9.66, 8.114, 0.842], [10.864, 12.744, 2.825]], "Te": [[9.321, 10.641, 9.135], [3.502, 5.462, 10.429], [8.042, 14.881, 5.0], [13.597, 9.481, 1.965], [3.939, 6.108, 7.541], [7.011, 0.338, 14.313], [4.952, 9.548, 5.624], [5.985, 6.234, 3.679], [14.956, 9.729, 8.334], [14.947, 12.335, 11.221], [6.425, 9.804, 2.324], [13.875, 10.012, 5.749], [10.723, 3.118, 9.409], [14.796, 9.259, 12.428], [1.335, 3.975, 3.034], [7.323, 11.265, 11.046], [4.118, 9.048, 8.257], [3.063, 4.59, 13.492], [7.734, 10.805, 6.814], [14.301, 7.039, 9.068], [9.996, 0.797, 12.736], [8.417, 0.949, 10.469], [7.68, 7.746, 6.601], [13.526, 6.389, 6.043], [13.845, 4.142, 1.675], [8.298, 13.712, 7.519], [1.384, 4.751, 6.949], [8.954, 9.004, 3.152], [5.083, 11.72, 9.426], [4.757, 14.312, 0.589], [9.32, 4.487, 3.817], [12.753, 11.256, 9.671], [3.468, 5.762, 4.541], [1.691, 10.257, 14.273], [14.144, 13.08, 5.896], [1.01, 12.802, 0.177], [13.916, 3.011, 6.464], [11.488, 13.526, 6.851], [7.159, 3.892, 7.202], [10.424, 10.812, 0.057], [9.569, 2.805, 6.246], [11.069, 12.891, 11.493], [13.187, 12.928, 13.299], [6.545, 9.125, 13.638], [14.897, 1.335, 12.326], [0.482, 0.698, 6.092], [3.612, 11.216, 11.914], [4.966, 2.683, 11.246], [3.131, 8.502, 11.432], [5.957, 14.947, 11.591], [9.274, 7.345, 12.772], [1.911, 14.412, 12.387], [8.899, 5.397, 0.986], [10.334, 10.065, 12.372], [5.44, 4.536, 14.908], [11.129, 10.315, 6.221], [14.648, 6.734, 13.801], [0.637, 7.792, 2.937], [2.079, 6.678, 0.095], [12.54, 6.034, 3.345], [11.038, 3.456, 12.182], [8.274, 7.472, 9.341], [6.97, 3.972, 12.648], [11.8, 6.438, 12.004], [6.71, 3.568, 3.623], [14.624, 11.917, 2.547], [3.003, 13.245, 6.605], [11.379, 7.203, 9.231], [10.823, 7.375, 6.177], [2.76, 10.863, 4.417], [3.797, 2.076, 6.036]]}}, "structure_relaxed_by_dft": {"cubic_cell_side_angstrom": 15.073, "positions_angstrom": {"Ga": [[8.796, 13.566, 1.967], [2.234, 1.505, 2.234], [10.718, 14.561, 4.483], [10.67, 1.79, 1.783], [13.393, 2.483, 9.082], [1.55, 3.84, 9.673], [1.148, 0.243, 8.71], [14.038, 1.393, 1.002]], "Se": [[2.612, 9.267, 2.575], [5.494, 7.576, 12.181], [0.278, 2.555, 14.424], [10.981, 3.886, 0.413], [2.99, 1.136, 15.046], [2.741, 1.808, 9.549], [5.88, 8.123, 0.829], [11.692, 1.605, 3.948], [4.148, 0.932, 3.604], [2.117, 13.098, 8.716], [0.271, 0.09, 2.489], [8.393, 0.967, 1.837], [14.444, 4.099, 10.566], [12.002, 0.424, 0.302], [6.978, 13.15, 3.555], [7.485, 5.025, 9.641], [8.604, 12.712, 14.782], [13.995, 0.204, 9.604], [4.936, 0.336, 7.074], [9.786, 8.437, 1.032], [10.864, 12.845, 2.858]], "Te": [[9.377, 10.857, 9.077], [3.428, 5.438, 10.708], [8.025, 0.033, 4.921], [13.635, 9.492, 2.086], [3.946, 6.139, 7.655], [6.983, 0.259, 14.424], [4.997, 9.575, 5.665], [5.803, 6.51, 3.708], [0.174, 9.655, 8.333], [14.922, 12.066, 11.332], [6.396, 10.121, 2.32], [14.077, 10.036, 5.802], [10.846, 3.029, 9.516], [14.633, 9.163, 12.838], [1.39, 3.874, 3.089], [7.39, 11.259, 11.102], [4.251, 9.284, 8.412], [3.149, 4.432, 13.489], [7.824, 10.977, 6.766], [14.455, 7.021, 9.0], [10.055, 0.719, 12.864], [8.604, 0.971, 10.46], [7.741, 7.851, 6.69], [13.617, 6.351, 5.985], [14.03, 4.13, 1.707], [8.161, 13.868, 7.435], [1.436, 4.708, 7.166], [8.922, 9.289, 3.224], [5.116, 11.839, 9.616], [4.653, 14.329, 0.505], [9.239, 4.554, 3.786], [12.823, 11.211, 9.615], [3.404, 5.935, 4.819], [1.558, 10.342, 14.416], [14.1, 13.241, 6.085], [0.826, 12.951, 0.256], [14.115, 2.829, 6.516], [11.432, 13.689, 6.867], [7.19, 3.99, 7.341], [10.612, 11.0, 0.047], [9.57, 2.966, 6.283], [11.153, 13.125, 10.908], [13.043, 13.345, 12.912], [6.625, 9.247, 13.629], [14.894, 1.101, 12.258], [0.767, 0.644, 6.078], [3.459, 11.201, 12.233], [5.283, 2.642, 11.459], [3.138, 8.55, 11.436], [6.121, 14.977, 11.617], [9.466, 7.476, 12.87], [1.855, 14.302, 12.267], [9.063, 5.495, 0.933], [10.451, 10.077, 12.487], [5.43, 4.419, 0.136], [11.323, 10.307, 6.209], [14.755, 6.652, 14.182], [0.615, 7.868, 3.156], [2.321, 6.662, 14.967], [12.376, 5.768, 3.455], [11.105, 3.336, 12.328], [8.351, 7.502, 9.382], [7.169, 3.883, 13.095], [11.991, 6.443, 12.172], [6.524, 3.856, 3.4], [14.609, 11.97, 2.642], [3.336, 13.471, 6.501], [11.586, 7.109, 9.355], [10.947, 7.381, 6.292], [2.898, 11.018, 4.428], [3.733, 2.228, 5.801]]}}, "run_times": ["melt and quench on a learned NEP in LAMMPS, and an anneal on PET-MAD-S 1.6, 6 runs (100 atoms): 960 to 1,255 s each on 4 vCPUs (AMD EPYC).", "r²SCAN+rVV10 relaxation in VASP, 6 runs (100 atoms): 1,245 to 3,052 s each on 16 vCPUs (AMD EPYC, Intel Xeon).", "a step, with no result, 4 runs: 101 to 11,157 s each on 16 vCPUs (AMD EPYC, Intel Xeon).", "r²SCAN+rVV10 elastic constants in VASP, 6 runs (100 atoms): 1,076 to 1,916 s each on 16 vCPUs (AMD EPYC, Intel Xeon).", "HSE06 levels in VASP, 4 runs (100 atoms): 207 to 280 s each on 16 vCPUs (AMD EPYC, Intel Xeon).", "r²SCAN optical spectrum in VASP, 4 runs (100 atoms): 527 to 1,243 s each on 16 vCPUs (AMD EPYC, Intel Xeon)."]}